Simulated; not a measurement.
{"material": "amorphous Al₃O₃N", "defect": "Au in place of Al", "method": "These results are calculated by density functional theory, in the hybrid HSE06 unless a key names another functional. The film is modelled by 6 periodic cells, with no surface, which were chosen from 12 for a low energy and a wide gap. First the learned potential PET-MAD-S 1.6 quenched them from the melt at about 60 K/ps, with springs to keep hot anions from pairing. r²SCAN then aged each by keeping whichever of over 100 local disturbances lowered it, and r²SCAN+rVV10 relaxed it to zero stress. Plain r²SCAN then relaxed its atoms once more. Each site is a random Al atom of a cell. The film only relaxes about the defect, and isn't melted or annealed with it, so an impurity that was there during growth may be bonded otherwise. Our plane-wave PAW DFT code relaxed each charge at fixed volume and spin, first in r²SCAN (500 eV) from distorted starts and from the neighbouring charges' structures, and then in HSE06 (450 eV) from the best of those, at the k-point (¼, ¼, ¼), with Γ too for the band edges. Spin–orbit coupling and zero-point motion are left out. Charged cells have Kumagai and Oba's correction, and vertical levels that of Gake et al., both in our own code, with the film's dielectric constants from perturbation theory in r²SCAN, at Γ in one to three of its cells.", "known_error": "In our tests, mostly on vacancies, H and main-group guests in oxides and nitrides, a site's thermodynamic level in HSE06 moved by 0.05 eV in VASP at the same structures (root mean square), by 0.2 in a cell four times as large, and by 0.2 with 60% more starts, which moved a mean of six sites by 0.1. Most hardly moved, and a few by 1 eV or more. Those starts moved HSE06's vertical levels by 0.4 eV, and formation energies in both HSE06 and r²SCAN by 0.2, apart from two sites in Si₃N₄. Where we compared them, HSE06's gaps of such cells lay from about 1.5 eV under measured ones (SiO₂ and AlN) to about 1 over (Nb₂O₅), so whether a level near an edge is in a real film's gap isn't settled.", "check_against_measurements": "We found no measured level of an identified defect in an amorphous nitride. In HSE06, eleven vertical levels in amorphous oxides were 0.9 eV from measured absorption, photoemission and detrapping energies (root mean square), which misses our bar of 0.6, though an absorption also has the attraction that these leave out. The error in a change was 1.2 eV, against 2.1 for predicting none. HSE06's thermodynamic levels in two silicate glasses failed against redox potentials in melts: under 80% of pairs were in order, and changes were worse than predicting none. A melt compensates each charge and these cells don't, and the errors follow the defect's charge, by about 1 eV for each unit.", "definitions": "A level is the Fermi level at which two relaxed charges are equal in energy, whatever barrier lies between them. A vertical level keeps the atoms of its first charge, and has no attraction between electron and hole. Each method's edges are its own highest filled and lowest empty levels of the same cell with nothing added. They can be tail states, and they and the film's own traps can lie on the miscoordinated atoms that a fast quench leaves. U is the level at which a charge gains an electron less that at which it loses one. It is given only at sites where every carrier is on or beside the defect, and the spin on the Au changes in both steps with no bond between anions made or broken, so its mean needn't be the difference of the mean levels. A carrier counts as spread if under about half of it lies in a sphere of 15 atoms' volume. So small a cell can't hold a shallow, hydrogen-like state. A state with no unpaired electron is spin-restricted. Each method has its own state of each charge, which is the lowest that it found, except that one with a spread carrier has to be 0.7 eV lower to count, and one with a carrier trapped elsewhere 0.5 eV. Charges that weren't tried can be lower, as the film itself can trap further carriers. A bond is any contact within 0.45 Å of the covalent radii's sum that no third atom bridges at over 80°. Formation energies have the Fermi level at the method's own valence edge, and exchange atoms with fcc Au and fcc Al. They leave out what the glass itself gained, where undoing the defect shows a gain. If the Au held all the change, its formal valence would be the charge plus 3. An atom's spin or share is that in its Voronoi cell.", "charges_tried": ["+1", "0", "−1", "−2"], "site": "3 of 6", "place_angstrom": [10.06, 4.05, 5.0], "bonds_of_the_Al_that_was_there_in_r2scan": "O at 1.82, O at 1.83, O at 1.87, N at 1.92, O at 2.27 Å", "the_host_cells_atoms_by_number_of_bonds_in_r2scan": {"Al": {"4": 30, "5": 18}, "N": {"4": 16}, "O": {"2": 2, "3": 42, "4": 4}}, "structure_before_relaxing_made_from_the_r2scan_host": {"lattice_angstrom": [[10.847, -0.147, 0.051], [-0.147, 10.408, 0.004], [0.052, 0.003, 10.588]], "positions_angstrom": {"Al1": [5.86, 2.33, 2.82], "Al2": [1.14, 2.17, 2.41], "Al3": [4.69, 9.88, 2.21], "Al4": [3.04, 9.25, 5.79], "Al5": [9.18, 1.27, 5.56], "Al6": [9.52, 7.9, 7.76], "Al7": [4.68, 2.75, 0.03], "Al8": [5.92, 0.43, 5.23], "Al9": [2.42, 0.37, 0.4], "Al10": [1.99, 4.56, 0.81], "Al11": [1.47, 9.47, 2.86], "Al12": [9.42, 0.14, 8.49], "Al13": [7.47, 4.76, 3.58], "Al14": [8.58, 6.96, 5.3], "Al15": [4.9, 5.18, 2.05], "Al16": [6.89, 4.05, 8.96], "Al17": [5.64, 7.98, 4.81], "Al18": [2.44, 7.37, 8.73], "Al19": [6.34, 5.87, 6.72], "Al20": [0.89, 0.47, 5.05], "Al21": [10.2, 4.46, 2.13], "Al22": [5.68, 1.52, 8.08], "Al23": [4.37, 9.82, 9.83], "Al24": [8.96, 5.16, 7.71], "Al25": [10.89, 2.48, 7.29], "Al26": [6.15, 7.39, 1.9], "Al27": [7.28, 9.1, 10.59], "Al28": [8.81, 2.18, 2.23], "Al29": [2.03, 5.33, 3.52], "Al30": [9.88, 5.41, 10.22], "Al31": [7.65, 1.55, 0.05], "Al32": [7.11, 3.13, 5.82], "Al33": [10.86, 2.39, 10.4], "Al34": [1.05, 7.64, 5.66], "Al35": [4.49, 4.1, 4.77], "Al36": [3.51, 6.43, 6.39], "Al37": [8.67, 9.84, 3.88], "Al38": [9.2, 7.65, 2.17], "Al39": [1.35, 4.98, 6.85], "Al40": [6.47, 8.73, 7.71], "Al41": [3.14, 1.87, 6.47], "Al42": [3.14, 7.53, 0.86], "Al43": [1.42, 9.88, 8.01], "Al44": [0.61, 7.22, 1.1], "Al45": [10.03, 10.27, 1.04], "Al46": [3.24, 3.97, 8.44], "Al47": [5.34, 6.79, 9.55], "N48": [9.84, 6.17, 1.33], "N49": [2.04, 6.25, 1.81], "N50": [10.41, 4.31, 6.87], "N51": [2.11, 8.34, 7.2], "N52": [4.8, 6.65, 0.9], "N53": [2.94, 9.36, 1.62], "N54": [2.71, 5.7, 8.02], "N55": [0.28, 4.31, 0.18], "N56": [7.26, 4.31, 7.17], "N57": [1.93, 5.99, 5.39], "N58": [0.84, 1.2, 0.79], "N59": [6.37, 2.37, 9.6], "N60": [6.18, 3.52, 4.22], "N61": [-0.07, 8.85, 1.8], "N62": [8.71, -0.05, 10.26], "N63": [1.57, 9.09, 4.64], "O64": [4.05, 1.11, 0.27], "O65": [1.88, 3.29, 7.37], "O66": [5.08, 3.45, 1.61], "O67": [7.68, 0.53, 4.61], "O68": [6.18, 9.21, 5.92], "O69": [4.01, 10.74, 5.91], "O70": [8.46, 3.96, 2.39], "O71": [9.21, 0.36, 2.44], "O72": [1.53, 0.82, 3.41], "O73": [4.01, 7.81, 5.34], "O74": [1.78, 0.65, 6.67], "O75": [6.71, 6.66, 5.12], "O76": [5.5, 5.04, 9.3], "O77": [10.02, 6.49, 8.78], "O78": [7.69, 8.11, 1.38], "O79": [3.37, 2.87, 5.1], "O80": [7.11, 1.71, 1.76], "O81": [9.13, 1.43, 7.29], "O82": [5.59, 9.62, 0.63], "O83": [3.95, 8.03, 9.59], "O84": [6.5, 5.83, 2.6], "O85": [10.93, 1.62, 8.85], "O86": [5.53, 8.53, 3.12], "O87": [6.33, 1.68, 6.46], "O88": [3.89, 5.17, 3.5], "O89": [9.89, 10.2, 5.06], "O90": [8.23, 9.2, 7.74], "O91": [0.24, 4.96, 3.65], "O92": [4.14, 2.42, 7.94], "O93": [1.62, 7.53, 10.26], "O94": [5.42, 7.16, 7.59], "O95": [10.42, 2.67, 2.74], "O96": [10.18, 7.5, 6.08], "O97": [-0.25, 9.47, 8.3], "O98": [6.72, 7.94, 9.44], "O99": [3.24, 3.76, 10.23], "O100": [8.67, 2.87, 5.01], "O101": [8.14, 6.7, 7.09], "O102": [2.55, 10.19, 9.34], "O103": [8.51, 4.61, 9.43], "O104": [8.79, 5.36, 4.62], "O105": [0.13, 2.18, 5.47], "O106": [5.47, 10.18, 8.47], "O107": [4.74, 5.15, 6.16], "O108": [8.63, 8.07, 3.82], "O109": [5.2, 0.76, 3.4], "O110": [9.16, 2.33, 0.44], "O111": [2.15, 3.59, 2.28], "Au112": [10.06, 4.05, 5.0]}}, "gap_in_hse06_ev": 4.9, "gap_in_r2scan_ev": 3.96, "levels": [{"charges": "+1/0", "above_valence_edge_in_hse06_ev": 1.45, "below_conduction_edge_in_hse06_ev": 3.44, "above_valence_edge_in_r2scan_ev": 0.76, "notes_on_hse06": ["Here the spin changes on the atoms beside the Au, and hardly on the Au itself."]}, {"charges": "0/−1", "above_valence_edge_in_hse06_ev": 2.41, "below_conduction_edge_in_hse06_ev": 2.49, "above_valence_edge_in_r2scan_ev": 1.8}, {"charges": "−1/−2", "above_valence_edge_in_hse06_ev": 2.54, "below_conduction_edge_in_hse06_ev": 2.36, "above_valence_edge_in_r2scan_ev": 1.88}], "vertical_levels": [{"from_charge": "+1", "to_charge": "0", "above_valence_edge_in_hse06_ev": 2.87, "below_conduction_edge_in_hse06_ev": 2.03}, {"from_charge": "0", "to_charge": "−1", "above_valence_edge_in_hse06_ev": 3.52, "below_conduction_edge_in_hse06_ev": 1.38}, {"from_charge": "−1", "to_charge": "0", "above_valence_edge_in_hse06_ev": 1.35, "below_conduction_edge_in_hse06_ev": 3.55}, {"from_charge": "−1", "to_charge": "−2", "above_valence_edge_in_hse06_ev": 4.71, "below_conduction_edge_in_hse06_ev": 0.18}, {"from_charge": "−2", "to_charge": "−1", "above_valence_edge_in_hse06_ev": 0.86, "below_conduction_edge_in_hse06_ev": 4.04}], "u_by_charge_in_hse06_ev": {"−1": 0.13}, "states_in_hse06": [{"charge": "+1", "unpaired_electrons": 1, "carriers": "on or beside the defect", "lowest_of_the_charges_tried_at_fermi_levels": "below 1.45 eV", "formation_energy_in_r2scan_ev": 5.61, "correction_included_in_hse06_ev": 0.44, "bonds_of_the_added_Au": "N at 1.95, N at 2.00, O at 2.03, O at 2.19 Å", "atoms_with_most_spin": [{"atom": "N57", "spin": 0.79, "from_the_added_atom_angstrom": 1.9, "bonds": "Al at 1.88, Al at 1.93, Au at 1.95 Å"}, {"atom": "N54", "spin": 0.11, "from_the_added_atom_angstrom": 3.7, "bonds": "Al at 1.88, Al at 1.91, Al at 1.94, Al at 2.04 Å"}], "other_minima": [{"uncorrected_energy_over_this_in_hse06_ev": 1.12, "unpaired_electrons": 1}], "unpaired_electrons_tried_in_either_method": [1, 3], "starts": {"HSE06": 3, "r²SCAN": 24}, "largest_force_ev_per_angstrom": 0.017, "relaxed_positions_of_atoms_that_moved_over_0.15_angstrom": {"Al2": [1.01, 2.23, 2.31], "Al5": [9.42, 1.51, 5.85], "Al10": [2.08, 4.5, 0.39], "Al12": [9.29, 0.04, 8.52], "Al13": [7.34, 4.92, 3.65], "Al17": [5.54, 7.84, 4.82], "Al18": [2.43, 7.7, 8.72], "Al21": [9.94, 4.75, 2.97], "Al22": [5.96, 1.5, 8.06], "Al25": [11.6, 2.45, 7.36], "Al28": [8.76, 2.26, 2.9], "Al29": [2.22, 5.09, 2.85], "Al30": [9.59, 4.59, 10.78], "Al31": [7.83, 1.73, 0.19], "Al32": [7.12, 3.01, 5.72], "Al33": [10.98, 2.32, 10.17], "Al34": [0.88, 7.96, 5.81], "Al36": [3.33, 6.36, 6.52], "Al39": [0.79, 5.35, 8.5], "Al41": [3.36, 1.92, 6.49], "Al43": [1.27, 10.2, 8.09], "Al44": [0.56, 7.13, 0.95], "Al46": [3.69, 4.15, 8.29], "N48": [9.88, 5.97, 1.46], "N49": [2.11, 6.14, 1.37], "N50": [10.65, 4.1, 7.44], "N51": [2.01, 8.61, 7.22], "N54": [2.64, 5.89, 8.24], "N55": [0.49, 4.32, -0.5], "N56": [7.34, 4.2, 7.1], "N57": [1.55, 6.21, 5.81], "N62": [8.74, 0.06, 10.37], "O65": [2.36, 3.25, 7.45], "O67": [7.39, 0.25, 4.27], "O68": [6.11, 9.07, 5.95], "O70": [8.33, 4.01, 2.48], "O71": [9.42, 0.51, 2.59], "O73": [3.89, 7.66, 5.41], "O74": [1.78, 0.86, 6.63], "O75": [6.65, 6.48, 5.09], "O76": [5.43, 5.02, 8.98], "O77": [10.3, 6.44, 8.49], "O80": [7.28, 1.8, 1.88], "O81": [8.93, 1.39, 7.49], "O85": [11.26, 1.37, 8.72], "O86": [5.36, 8.45, 3.15], "O87": [6.44, 1.53, 6.36], "O89": [9.91, 10.42, 5.17], "O91": [0.72, 5.27, 3.65], "O92": [4.52, 2.47, 7.84], "O93": [1.52, 7.76, 10.19], "O95": [10.44, 2.97, 2.8], "O96": [10.03, 7.74, 6.02], "O99": [3.45, 3.73, 10.06], "O100": [8.55, 2.54, 4.76], "O103": [8.38, 4.84, 9.48], "O104": [8.92, 5.52, 4.32], "O105": [0.2, 2.42, 5.59], "O107": [4.55, 5.05, 6.3], "O109": [5.06, 0.83, 3.31], "O110": [9.29, 2.74, 0.17], "O111": [2.13, 3.54, 1.93], "Au112": [11.36, 4.44, 5.6]}}, {"charge": "0", "unpaired_electrons": 0, "carriers": "on or beside the defect", "lowest_of_the_charges_tried_at_fermi_levels": "above 1.45 eV and below 2.41 eV", "formation_energy_in_r2scan_ev": 6.37, "bonds_of_the_added_Au": "O at 1.97, N at 2.00, N at 2.03 Å", "unpaired_electrons_tried_in_either_method": [0, 2], "starts": {"HSE06": 1, "r²SCAN": 21}, "largest_force_ev_per_angstrom": 0.021, "relaxed_positions_of_atoms_that_moved_over_0.15_angstrom": {"Al2": [1.0, 2.27, 2.4], "Al5": [9.4, 1.38, 5.87], "Al8": [5.94, 0.27, 5.24], "Al10": [2.03, 4.54, 0.63], "Al13": [7.24, 4.92, 3.68], "Al18": [2.49, 7.55, 8.72], "Al21": [9.78, 4.69, 2.91], "Al22": [5.97, 1.49, 8.1], "Al25": [11.46, 2.55, 7.38], "Al26": [6.07, 7.49, 1.82], "Al28": [8.7, 2.2, 2.95], "Al29": [2.16, 5.36, 3.23], "Al30": [9.57, 4.64, 10.73], "Al31": [7.83, 1.75, 0.2], "Al32": [7.15, 3.0, 5.75], "Al33": [10.97, 2.37, 10.22], "Al36": [3.3, 6.3, 6.47], "Al39": [0.77, 5.35, 8.54], "Al41": [3.33, 1.86, 6.57], "Al44": [0.54, 7.11, 0.99], "Al46": [3.58, 4.09, 8.4], "N48": [9.81, 5.97, 1.44], "N49": [2.08, 6.22, 1.58], "N50": [10.59, 4.2, 7.38], "N54": [2.62, 5.78, 8.19], "N55": [0.51, 4.37, -0.44], "N57": [1.91, 6.12, 5.21], "N59": [6.5, 2.39, 9.69], "N62": [8.77, 0.09, 10.39], "O65": [2.28, 3.12, 7.55], "O67": [7.37, 0.27, 4.26], "O68": [6.22, 9.04, 5.96], "O70": [8.2, 3.95, 2.52], "O71": [9.39, 0.47, 2.61], "O72": [1.36, 0.86, 3.36], "O73": [3.95, 7.69, 5.46], "O74": [1.93, 0.61, 6.64], "O75": [6.64, 6.45, 5.07], "O76": [5.37, 4.98, 9.07], "O77": [10.29, 6.46, 8.56], "O80": [7.26, 1.75, 1.88], "O81": [8.78, 1.33, 7.46], "O85": [11.02, 1.47, 8.72], "O86": [5.36, 8.46, 3.16], "O87": [6.39, 1.56, 6.39], "O90": [8.26, 9.09, 7.88], "O91": [0.45, 5.31, 3.59], "O92": [4.47, 2.43, 7.95], "O95": [10.35, 2.93, 2.78], "O100": [8.58, 2.5, 4.81], "O103": [8.33, 4.88, 9.47], "O104": [8.84, 5.46, 4.33], "O105": [0.23, 2.1, 5.72], "O107": [4.59, 5.05, 6.28], "O109": [5.02, 0.84, 3.28], "O110": [9.26, 2.81, 0.17], "O111": [2.06, 3.64, 2.17], "Au112": [11.18, 4.73, 5.55]}}, {"charge": "−1", "unpaired_electrons": 1, "carriers": "on or beside the defect", "lowest_of_the_charges_tried_at_fermi_levels": "above 2.41 eV and below 2.54 eV", "formation_energy_in_r2scan_ev": 8.17, "correction_included_in_hse06_ev": -0.07, "bonds_of_the_added_Au": "N at 2.04, O at 2.05, N at 2.22 Å", "atoms_with_most_spin": [{"atom": "N57", "spin": 0.42, "from_the_added_atom_angstrom": 2.2, "bonds": "Al at 1.83, Al at 1.86, Al at 1.96, Au at 2.22 Å"}, {"atom": "Au112", "spin": 0.35}], "other_minima": [{"uncorrected_energy_over_this_in_hse06_ev": 0.5, "unpaired_electrons": 1}], "unpaired_electrons_tried_in_either_method": [1], "starts": {"HSE06": 2, "r²SCAN": 24}, "largest_force_ev_per_angstrom": 0.042, "relaxed_positions_of_atoms_that_moved_over_0.15_angstrom": {"Al2": [0.99, 2.27, 2.42], "Al5": [9.41, 1.38, 5.91], "Al8": [6.01, 0.23, 5.41], "Al13": [7.22, 4.94, 3.67], "Al21": [9.78, 4.7, 2.93], "Al22": [5.97, 1.5, 8.14], "Al25": [11.42, 2.55, 7.42], "Al26": [6.04, 7.51, 1.82], "Al28": [8.69, 2.23, 2.95], "Al29": [2.14, 5.45, 3.33], "Al30": [9.56, 4.66, 10.72], "Al31": [7.82, 1.76, 0.21], "Al33": [10.96, 2.38, 10.24], "Al36": [3.31, 6.35, 6.44], "Al39": [0.75, 5.32, 8.53], "Al40": [6.56, 8.62, 7.83], "Al41": [3.32, 1.86, 6.59], "Al44": [0.52, 7.1, 1.01], "Al46": [3.54, 4.09, 8.42], "N48": [9.78, 5.98, 1.43], "N49": [2.06, 6.23, 1.62], "N50": [10.51, 4.13, 7.48], "N54": [2.61, 5.76, 8.17], "N55": [0.5, 4.38, -0.41], "N57": [2.02, 6.17, 5.15], "N59": [6.49, 2.4, 9.7], "N62": [8.76, 0.09, 10.42], "O65": [2.25, 3.08, 7.59], "O67": [7.23, 0.23, 4.2], "O68": [6.33, 9.01, 6.03], "O69": [4.15, 10.64, 5.9], "O70": [8.19, 3.96, 2.53], "O71": [9.34, 0.48, 2.62], "O72": [1.31, 0.85, 3.38], "O73": [4.02, 7.78, 5.52], "O74": [2.0, 0.54, 6.62], "O75": [6.63, 6.47, 5.08], "O76": [5.34, 4.97, 9.11], "O77": [10.29, 6.46, 8.57], "O80": [7.25, 1.76, 1.88], "O81": [8.79, 1.3, 7.49], "O84": [6.41, 5.94, 2.53], "O85": [11.01, 1.44, 8.76], "O86": [5.34, 8.49, 3.17], "O87": [6.44, 1.57, 6.46], "O89": [9.77, 10.26, 5.19], "O90": [8.28, 9.07, 7.96], "O91": [0.42, 5.34, 3.59], "O92": [4.47, 2.43, 7.95], "O94": [5.56, 7.08, 7.68], "O95": [10.34, 2.93, 2.78], "O100": [8.55, 2.44, 4.82], "O103": [8.3, 4.91, 9.49], "O104": [8.8, 5.51, 4.29], "O105": [0.25, 2.02, 5.78], "O106": [5.61, 10.17, 8.55], "O107": [4.59, 5.08, 6.27], "O109": [4.86, 0.95, 3.09], "O110": [9.25, 2.82, 0.17], "Au112": [11.12, 4.74, 5.64]}}, {"charge": "−2", "unpaired_electrons": 0, "carriers": "on or beside the defect", "lowest_of_the_charges_tried_at_fermi_levels": "above 2.54 eV", "formation_energy_in_r2scan_ev": 10.05, "correction_included_in_hse06_ev": 0.2, "bonds_of_the_added_Au": "N at 2.03, N at 2.07 Å", "unpaired_electrons_tried_in_either_method": [0, 2], "starts": {"HSE06": 1, "r²SCAN": 22}, "largest_force_ev_per_angstrom": 0.035, "relaxed_positions_of_atoms_that_moved_over_0.15_angstrom": {"Al2": [0.99, 2.35, 2.51], "Al5": [9.38, 1.35, 5.89], "Al6": [9.67, 7.87, 7.66], "Al8": [5.98, 0.19, 5.45], "Al10": [2.0, 4.56, 0.63], "Al11": [1.41, 9.58, 2.75], "Al13": [7.22, 4.96, 3.76], "Al15": [5.02, 5.21, 1.94], "Al19": [6.13, 5.74, 6.73], "Al21": [9.79, 5.01, 3.0], "Al22": [5.93, 1.48, 8.15], "Al25": [11.3, 2.47, 7.46], "Al26": [6.14, 7.55, 1.85], "Al28": [8.78, 2.41, 2.96], "Al29": [2.31, 5.36, 3.2], "Al30": [9.54, 4.68, 10.71], "Al31": [7.82, 1.78, 0.23], "Al33": [10.94, 2.4, 10.27], "Al34": [0.68, 7.45, 4.79], "Al36": [3.06, 6.44, 6.32], "Al37": [8.49, 9.94, 3.89], "Al38": [9.31, 7.59, 2.35], "Al39": [0.67, 5.27, 8.49], "Al40": [6.61, 8.59, 7.84], "Al41": [3.27, 1.77, 6.55], "Al43": [1.51, 9.71, 7.96], "Al44": [0.52, 7.14, 1.01], "Al45": [10.01, 10.39, 1.18], "Al46": [3.41, 3.99, 8.37], "N48": [9.75, 6.02, 1.3], "N49": [2.07, 6.23, 1.59], "N50": [10.36, 4.02, 7.52], "N51": [2.28, 8.21, 7.19], "N54": [2.52, 5.65, 8.14], "N55": [0.49, 4.36, -0.42], "N57": [1.91, 6.04, 4.86], "N58": [0.83, 1.37, 0.85], "N59": [6.49, 2.39, 9.69], "N62": [8.78, 0.13, 10.43], "O64": [4.07, 1.1, 0.12], "O65": [2.16, 2.91, 7.61], "O66": [5.2, 3.5, 1.52], "O67": [7.12, 0.26, 4.17], "O68": [6.32, 8.98, 6.04], "O69": [4.1, 10.57, 5.81], "O70": [8.25, 4.09, 2.57], "O71": [9.38, 0.63, 2.65], "O72": [1.32, 0.91, 3.43], "O74": [1.98, 0.39, 6.57], "O75": [6.58, 6.44, 5.09], "O76": [5.36, 4.98, 9.19], "O77": [10.27, 6.42, 8.54], "O78": [7.77, 8.21, 1.47], "O80": [7.31, 1.87, 1.92], "O81": [8.77, 1.25, 7.48], "O84": [6.5, 5.97, 2.56], "O85": [10.91, 1.42, 8.84], "O87": [6.41, 1.55, 6.46], "O88": [4.04, 5.1, 3.41], "O89": [9.7, 10.24, 5.13], "O90": [8.33, 9.06, 7.98], "O91": [-0.21, 6.81, 3.38], "O92": [4.44, 2.42, 7.92], "O94": [5.57, 7.09, 7.72], "O95": [10.45, 3.22, 2.97], "O96": [10.17, 7.61, 5.94], "O98": [6.76, 7.94, 9.61], "O100": [8.54, 2.43, 4.82], "O103": [8.28, 4.87, 9.47], "O105": [0.22, 1.93, 5.82], "O107": [4.46, 5.15, 6.26], "O108": [8.45, 8.16, 3.88], "O109": [4.79, 1.02, 2.96], "O110": [9.25, 2.84, 0.28], "O111": [2.05, 3.74, 2.24], "Au112": [11.38, 4.74, 5.87]}}]}